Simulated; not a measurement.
{"formula": "RbIO4", "space_group": "I4_1/a", "property": "point defect", "of": {"defect": "K on Rb's site"}, "method": {"name": "HSE06 supercell at one k-point, with the atoms held where r²SCAN left them after a search in PBEsol, and corrected for its size", "program": "VASP 6.6.1, with our DFT code for the band gap and the permittivities, and pydefect 0.10.1 for the correction"}, "notes": ["Charges from +2 to −2 were calculated, in a supercell of 60 atoms whose images lie 11.4 Å apart. There, at one mean-value k-point, away from Γ, VASP relaxed 17 defect structures with PBEsol, and then, with r²SCAN, the best at each charge that the defect held. A relaxation stops, often at its first step in the second functional, once it is predicted to gain under 4 meV more in the first or 8 meV in the second, and that gain is counted. One that runs out of steps may have up to 50 meV left. The size correction (after Kumagai and Oba) uses a static permittivity of 4.9 to 5.6 by axis.", "An electron that might trap itself beside it wasn't sought.", "The remaining notes are on the crystal's structure and ground state.", "The gap in r²SCAN is typically 20 to 30% too narrow, by our tests."], "caution": "Some of these results are doubtful; see the notes after them.", "values": {"stable_charges": null, "transition_levels": null}, "structure": {"origin_choice": 2, "cell": {"a": 5.954, "c": 12.894}, "sites": [["Rb", "4a", 0, 0.25, 0.125], ["I", "4b", 0, 0.25, 0.625], ["O", "16f", 0.1263, 0.0386, 0.7027]], "relaxed_in": "r²SCAN", "starting_structure": "a measured one from the Crystallography Open Database"}, "ground_state": {"method": "r²SCAN", "program": "our DFT code", "energy_above_hull_meV_per_atom": 93, "magnetic_order": "none"}, "notes_on_the_results": {"notes": ["VASP then ran HSE06 on two of the defect's structures and on the perfect cell, with the atoms held. Those are the states that were stable in r²SCAN or might become so, and the hybrid hasn't tested any other charge. The valence-band top is the perfect cell's highest level, moved by r²SCAN's step from its k-point to the true top, and the gap of 4.6 eV is HSE06's by our DFT code. These values leave out spin–orbit coupling, which hardly changes the ground state's gap.", "Its levels in HSE06 aren't settled, since the study in r²SCAN, with self-interaction taken out, traps a hole on it, and the hybrid binds it less than that study does, and by under 0.6 eV if at all, on a structure from that study.", "Counting from the valence-band top, the study from r²SCAN's energies, in the same gap, has (+1/0) at 1.10 eV. That study's energy at a charge of +1 isn't plain r²SCAN's, whose self-interaction tends to spread a carrier. The trapped hole's energy is taken from its orbital, as calculated in the same structure without that carrier. Not all of that study's levels are settled.", "These further numbers aren't settled. By HSE06's own states, at +1 and 0, (+1/0) lies 0.31 eV above the valence-band top."], "on_the_method": {"known_error": "This sort of defect wasn't checked systematically, but donors' levels deeper than 0.1 eV were 0.3 eV from measured ones on average, and anion vacancies' 0.5 eV."}}, "run_times": {"this_property": ["Our DFT code, r²SCAN single point (12 atoms, 36 k-points): 10 s on 4 vCPUs (Intel Xeon).", "Our DFT code, HSE06 single point with band energies (12 atoms, 32 k-points, bands at 1 k-point): 41 s on 16 vCPUs (Intel Xeon).", "Our DFT code, r²SCAN single point with band energies (12 atoms, 75 k-points, bands at 4 k-points): 18 s on 4 vCPUs (Intel Xeon).", "Our DFT code, r²SCAN DFPT Γ-point phonons, permittivity and Born charges with their ground state (12 atoms, 36 k-points, further k-points of its own for the field's response): 31 s on 16 vCPUs (Intel Xeon).", "pydefect, finite-size charge corrections, 19 runs: 2 s each on 4 vCPUs, summing to 38 s.", "Its runs, timed or not, include those on the perfect crystal, and the semilocal search for the defect's structures."]}}